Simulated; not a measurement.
{"formula": "CuAuTe2", "space_group": "C2/m", "property": "plasma frequency and Fermi velocity", "method": {"name": "r²SCAN+rVV10", "program": "The DFT code and BoltzTraP2 26.3.1", "known_error": "In our tests on 28 metals, its plasma frequencies missed the measured ones by 13% in the median and were mostly too high, most of all in the magnets Fe and FeSn, at 1.7 and 2.6 times the measured."}, "notes": ["BoltzTraP2 interpolated the bands from 1593 irreducible k-points. The sums over the Fermi surface are at 300 K, without spin–orbit coupling. The plasma frequency is Drude's, unscreened. All electrons are taken to have one mean free path λ, which isn't calculated. Correlations that make electrons heavier are left out."], "structure": {"cell": {"a": 7.818, "b": 3.899, "c": 6.645, "beta": 109.59}, "sites": [["Cu", "2a", 0, 0, 0], ["Au", "2d", 0, 0.5, 0.5], ["Te", "4i", 0.322, 0, 0.7734]], "relaxed_in": "r²SCAN+rVV10", "starting_structure": "a calculated one from the Alexandria database"}, "values": {"plasma_frequency_eV": 4.21, "rms_fermi_velocity_1e5_m_per_s": 7.52, "resistivity_times_mean_free_path_1e-16_ohm_m2": 21.9, "lowest_plasma_frequency_eV": 2.31, "highest_plasma_frequency_eV": 5.03, "resistivity_times_mean_free_path_along_best_axis_1e-16_ohm_m2": 15.7, "resistivity_times_mean_free_path_along_worst_axis_1e-16_ohm_m2": 59.9}, "ground_state": {"method": "r²SCAN+rVV10", "program": "dft", "energy_above_hull_meV_per_atom": 51, "magnetic_order": "none"}, "notes_on_the_results": {"notes": ["The plasma frequency is 5.03 eV along b, 4.74 at 13° from [101] and 2.31 at 3° from [10−1], with a root mean square of 4.21. On their own k-mesh, these sums have 0.29 states per eV and atom at the Fermi level.", "The resistivity times λ is 15.7 × 10⁻¹⁶ Ω m² along b, 17.6 at 12° from [101] and 59.9 at 2° from [10−1], with a harmonic mean of 21.9."]}, "run_times": {"this_property": ["r²SCAN+rVV10 single point with band energies (4 atoms, 500 k-points, bands at 222 k-points): 17 s on 4 vCPUs (Intel Xeon).", "r²SCAN+rVV10 single point with band energies, 4 runs (4 atoms, 500 k-points): from 6 s (bands at 608 k-points) to 26 s (bands at 320 k-points) on 16 vCPUs, summing to 60 s.", "BoltzTraP2, band interpolation and Boltzmann transport, 3 runs (4 atoms, 3 bands): from 5 s (222 irreducible k-points) to 13 s (1,593 irreducible k-points) on 4 vCPUs (AMD EPYC), summing to 24 s.", "Together these used 19 vCPU-minutes."]}}